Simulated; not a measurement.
{"formula": "CsI", "space_group": "Pm-3m", "property": "sound speeds, the Debye temperature, and rough estimates of the thermal conductivity", "method": {"name": "Christoffel's equation for sound, starting from the crystal as relaxed in PBE+D3", "program": "dft", "run_in": "PBE+D3", "by_quantity": ["Debye temperature, longitudinal speed of sound, transverse speed of sound: PBE+D3, from the elastic constants"], "in_general": "The elastic constants, from strained cells in the ground state's own method, give the speeds and the Debye temperature. Cahill's model gives the conductivity of a glass, and Slack's formula a rough one for the crystal, with no scattering calculated and the anharmonicity guessed from Poisson's ratio. In our test on 51 measured crystals, with r²SCAN's elastic constants, Slack's was typically off by a factor of 2.6, either way. The ground state's own program gives the stresses. Our own scripts fit the elastic constants to them, and apply the published formulas."}, "structure": {"cell": {"a": 4.561}, "sites": [["Cs", "1a", 0, 0, 0], ["I", "1b", 0.5, 0.5, 0.5]], "relaxed_in": "PBE+D3", "starting_structure": "a measured one from the Crystallography Open Database"}, "values": {"longitudinal_sound_speed_of_a_polycrystal_in_km/s": 2.21, "shear_sound_speed_of_a_polycrystal_in_km/s": 1.29, "Debye_mean_of_the_sound_speeds_in_km/s": 1.43, "highest_sound_speed_in_any_direction_in_km/s": 2.3, "lowest_sound_speed_in_any_direction_in_km/s": 1.22, "acoustic_impedance_of_a_polycrystal_in_MRayl": 10.1, "Debye_temperature_from_the_elastic_constants_in_K": 117, "least_lattice_thermal_conductivity_at_300_K_by_Cahill's_model_in_W/(m_K)": 0.2, "lattice_thermal_conductivity_at_300_K_by_Slack's_formula_in_W/(m_K)": 2.4}, "notes_on_the_results": {"notes": ["Sound, from the elastic constants by the DFT code's PBE+D3: in a polycrystal 2.21 km/s lengthwise and 1.29 in shear, from a bulk modulus of 12.2 GPa, a shear modulus of 7.5 GPa and a density of 4.55 g/cm³. Its acoustic impedance is 10.1 MRayl.", "The three waves' speeds in km/s are 2.30, 1.22 and 1.22 along a. Over all directions they range from 1.22 to 2.30.", "Debye temperature: 117 K, from a mean speed of 1.43 km/s, which is over the single crystal's directions and weights the slowest waves most.", "Cahill's model gives 0.20 W/(m K) at 300 K for the conductivity that its lattice would have as a glass, which is roughly the least that it could have.", "Slack's formula gives 2.4 W/(m K) at 300 K, for 2 atoms in the primitive cell and a Grüneisen parameter of 1.47, which is only guessed from Poisson's ratio, 0.24. No scattering of phonons was calculated."]}, "run_times": {"this_calculation": ["PBE+D3 relaxation in a fixed cell for the elastic constants, 2 runs (2 atoms, 256 k-points, 1 step): 4 s each on 4 vCPUs (AMD EPYC)."]}}